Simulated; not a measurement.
{"formula": "Na3BiMg2O6", "space_group": "C2/m", "property": "spin–orbit splittings at the band edges", "method": {"name": "r²SCAN with spin–orbit coupling", "program": "dft", "known_error": "In our tests on 11 semiconductors with no atom heavier than tellurium, r²SCAN's split-off energies were typically 5% under the measured ones (in Carrier and Wei, arXiv:cond-mat/0403409), while its gaps are usually too narrow, and its spin splittings have had only one test against measurement (Sakano et al., arXiv:1205.3005)."}, "notes": ["The bands, and so the gap, were made self-consistent with spin–orbit coupling, with no atom moved.", "The crystal has an inversion, which with time reversal keeps every level twofold, so no band's spins are split.", "Coordinates of k are in the reciprocal axes of the conventional cell.", "The remaining notes are on the crystal's structure and ground state.", "The gap in r²SCAN is typically 20 to 30% too narrow, by our tests."], "structure": {"cell": {"a": 5.426, "b": 9.402, "c": 5.7, "beta": 108.42}, "sites": [["Na", "2a", 0, 0, 0], ["Na", "4g", 0, 0.3278, 0], ["Bi", "2d", 0, 0.5, 0.5], ["Mg", "4h", 0, 0.1664, 0.5], ["O", "4i", 0.2395, 0, 0.7088], ["O", "8j", 0.2346, 0.3348, 0.7085]], "relaxed_in": "r²SCAN", "starting_structure": "a calculated one from the Materials Cloud three-dimensional crystals database, as copied in the data set Massive Atomic Diversity"}, "values": {"r²SCAN_gap_without_the_coupling_eV": 2.62, "r²SCAN_gap_with_the_coupling_eV": 2.64, "valence_top_at": "zone-boundary point k = (0, 1, 0)", "conduction_bottom_at": "Γ", "valence_spin_splitting_meV": 0, "valence_spin_splitting_coefficient_α_eV_Å": 0, "conduction_spin_splitting_meV": 0, "conduction_spin_splitting_coefficient_α_eV_Å": 0}, "ground_state": {"method": "r²SCAN", "program": "dft", "energy_above_hull_meV_per_atom": 0, "magnetic_order": "none"}, "notes_on_the_results": {"notes": ["Without the coupling, neither edge is a threefold level that lies clear of the other bands, so no split-off energy is given."]}, "run_times": {"this_property": ["r²SCAN+SOC single point with band energies (12 atoms, 80 k-points, with a search for the band edges over many further k-points): 15 s on 16 vCPUs (AMD EPYC)."]}}